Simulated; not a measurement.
{"formula": "GdMg", "space_group": "P4/mmm", "property": "altermagnetism and spin splitting", "method": {"name": "r²SCAN", "program": "dft", "known_error": "Its classing of a given order agreed with a second analysis for all 137 antiferromagnets in our tests, so it is as sure as the calculated order and structure."}, "notes": ["The remaining notes are on the crystal's structure and ground state.", "r²SCAN can choose the wrong magnetic order in a metal."], "caution": "The crystal's structure or ground state is in some doubt; see the notes after the results.", "structure": {"cell": {"a": 3.95, "c": 3.622}, "sites": [["Gd", "1a", 0, 0, 0], ["Mg", "1d", 0.5, 0.5, 0.5]], "relaxed_in": "r²SCAN", "starting_structure": "a measured one from the Crystallography Open Database"}, "values": {"is_altermagnet": false, "largest_spin_moment_within_a_sphere_μB": 7.53}, "ground_state": {"method": "r²SCAN", "program": "dft", "energy_above_hull_meV_per_atom": 0, "magnetic_order": "antiferromagnetic"}, "notes_on_the_results": {"notes": ["In the calculated order, spins are parallel out to 3.62 Å, and opposed in all of the Gd–Gd pairs at 3.95 Å and in all at 5.36 Å. The real crystal's pattern can be another.", "It isn't an altermagnet, since a translation takes one spin's atoms to the other's, which makes the two spins' bands the same at every k-point. None of the orders that were searched is one.", "The remaining notes are on the crystal's structure and ground state.", "The crystal's relaxation began in space group Pm-3m with 2 atoms in the primitive cell, and didn't keep that symmetry.", "Learned potentials relaxed some other structures of this formula and put them higher, and DFT didn't calculate them, so one may still be lower.", "Against the structure on which the magnetic orders were first compared, the lowest one's relaxation strains the crystal by up to 5.7%."]}}